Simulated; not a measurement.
{"formula": "NaSrVS4", "space_group": "P2_1/m", "property": "relaxed structure and formation energy", "method": {"name": "r²SCAN", "program": "dft", "known_error": "On compounds other than oxides and halides in our tests, it missed measured formation enthalpies by 0.06 eV per atom and volumes by 1.6% on average. Its competing phases and elements may have used any of our builds. Put on one zero, their energies agreed within 0.13 meV per atom in nine of ten, but about one magnetic run in fifty ended in another state."}, "notes": ["A learned potential took the relaxation's first steps, and DFT finished it. No distortion of lower symmetry was looked for, except any that an order of spins or orbitals brings, so the crystal may be unstable against one.", "The hull is built from a list of measured and predicted phases of these elements, in the same method. Most of those were relaxed by a learned potential and then loosely by DFT, which in a few left the potential's cell as it was.", "In our tests the cohesive energies of 22 transition metals missed by 0.4 eV per atom on average, and a compound carries its elements' errors in proportion.", "A label such as S1 counts that element's sites, in the structure's order.", "The gap in r²SCAN is typically 20 to 30% too narrow, by our tests."], "caution": "Some of these results are doubtful; see the notes after them.", "values": {"formation_energy_eV_per_atom": -1.487, "energy_above_hull_meV_per_atom": 17, "cohesive_energy_eV_per_atom": 4.25, "band_gap_eV": 1.41, "gap_is_direct": false, "least_direct_gap_eV": 1.49, "density_g_per_cm3": 2.86, "volume_Å3_per_atom": 24.07, "magnetic_order": "none", "dimensions_of_bonding": 3, "is_polar": false, "nearest_neighbours_Å": {"V–S": 2.11, "Na–S": 2.89, "Sr–S": 3.0}, "neighbours": {"Na": "8 S (6 at 2.89 to 3.08 and 2 at 3.52 Å) and 2 V at 3.47 and 3.48 Å [1 more S at 3.85 Å]", "Sr": "8 S at 3.00 to 3.46 Å", "V": "4 S (1 at 2.11, 2 at 2.15 and 1 at 2.17 Å) [VS₄ tetrahedron, angles 102 to 114°]", "S1": "1 V at 2.17 Å, 1 Na at 2.89 Å and 3 Sr (1 at 3.00 and 2 at 3.46 Å)", "S2": "1 V at 2.11 Å, 3 Na (1 at 2.98 and 2 at 3.52 Å) and 1 Sr at 3.03 Å", "S3": "1 V at 2.15 Å, 2 Na at 2.93 and 3.08 Å and 2 Sr at 3.04 and 3.10 Å"}, "shortest_distances_of_other_pairs_Å": {"Sr–V": 3.68}, "lowest_mixture_of_other_formulas": [{"formula": "SrS", "space_group": "Fm-3m", "share_of_atoms": 0.286, "formation_energy_eV_per_atom": -2.464, "structure_is_from": "the Materials Project"}, {"formula": "Na3VS4", "space_group": "P-42_1c", "share_of_atoms": 0.286, "formation_energy_eV_per_atom": -1.249, "structure_is_from": "the Materials Project"}, {"formula": "NaV2S4", "space_group": "C2/m", "share_of_atoms": 0.25, "formation_energy_eV_per_atom": -1.227, "structure_is_from": "Alexandria"}, {"formula": "VS4", "space_group": "C2/c", "share_of_atoms": 0.179, "formation_energy_eV_per_atom": -0.657, "structure_is_from": "the Materials Project"}], "energy_above_that_mixture_meV_per_atom": -2}, "structure": {"cell": {"a": 6.572, "b": 6.653, "c": 8.131, "beta": 108.57}, "sites": [["Na", "2e", 0.2169, 0.25, 0.0479], ["Sr", "2e", 0.2708, 0.25, 0.5695], ["V", "2e", 0.7757, 0.25, 0.1956], ["S", "2e", 0.5784, 0.25, 0.3645], ["S", "2e", 0.6009, 0.25, 0.9284], ["S", "4f", 0.0081, 0.0013, 0.7426]], "relaxed_in": "r²SCAN", "before_relaxation": {"source": "a calculated one from the Alexandria database", "space_group": "P2_1/m", "cell": {"a": 6.614, "b": 6.686, "c": 8.199, "beta": 108.74}, "sites": [["Na", "2e", 0.2161, 0.25, 0.0473], ["Sr", "2e", 0.2707, 0.25, 0.5696], ["V", "2e", 0.7747, 0.25, 0.1972], ["S", "2e", 0.5762, 0.25, 0.3644], ["S", "2e", 0.6011, 0.25, 0.9298], ["S", "4f", 0.0087, 0.0019, 0.7404]]}}, "notes_on_the_results": {"notes": ["Through its 8 S, Na shares faces with 2 Sr, edges with 4 Na, 2 Sr and 4 V, and corners with 2 Na and 4 Sr. Through its 8 S, Sr shares faces with 2 Na, edges with 2 Na, 4 Sr and 3 V, and corners with 4 Na, 2 Sr and 2 V. Through its 4 S, V shares edges with 4 Na and 3 Sr, and corners with 2 Sr.", "The formation energy is relative to bcc Na, fcc Sr (ferromagnetic in r²SCAN, unlike the real metal; the moments lower that metal by about 8 meV per Sr atom), bcc V and orthorhombic S₈.", "The crystal lies 17 meV per atom above another structure of this formula, one built by analogy with a form of NaBaVS₄, in space group P2_1/c. That structure has a formation energy of −1.504 eV per atom and 23.6 Å³ per atom, and is listed with 28 atoms in its primitive cell. On its own mesh of k-points, that structure's gap is 1.7 eV in r²SCAN.", "No moments survive from a start with parallel spins.", "The band gap is indirect, from the zone-boundary point k = (0.5, 0, −0.5) to Γ. The least direct gap lies at Γ. Here k is in the reciprocal axes of the conventional cell."]}, "run_times": {"relaxation_and_ground_state": ["The learned potential PET-OMat, first guess at the structure, which DFT may not use (14 atoms): 10 s on 4 vCPUs (AMD EPYC).", "r²SCAN single point, 2 runs (14 atoms): 23 s (30 k-points, spin-polarised) and 25 s (120 k-points) on 4 vCPUs (Intel Xeon).", "r²SCAN relaxation (14 atoms, 30 k-points, 7 steps): 5 s on 16 vCPUs (AMD EPYC).", "r²SCAN single point with band energies (14 atoms, 30 k-points, bands at 75 k-points): 8 s on 16 vCPUs (Intel Xeon).", "r²SCAN single point with band energies, 2 runs (14 atoms, 30 k-points): 12 s (bands at 10 k-points) and 14 s (bands at 20 k-points) on 4 vCPUs (Intel Xeon).", "Together these used 9.1 vCPU-minutes."]}}